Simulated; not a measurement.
{"formula": "K2S3", "space_group": "Cmc2_1", "property": "effective masses", "method": {"name": "r²SCAN+rVV10 without spin–orbit coupling or phonons, as the bare bands' conductivity masses, averaged over each edge's carriers at 300 K", "program": "The DFT code and BoltzTraP2 26.3.1", "known_error": "We have no test on bands as narrow as its holes', whose masses depend strongly on the functional, and whose real carriers often hop as small polarons, while in our tests the electrons' masses of 12 semiconductors were 8% off HSE06's."}, "notes": ["A carrier's mass is the harmonic mean over directions.", "The distance to the next band is the least at one k-point, among the states within 0.1 eV of the edge.", "Coordinates of k are in the reciprocal axes of the conventional cell.", "The remaining notes are on the crystal's structure and ground state.", "The gap in r²SCAN+rVV10 is typically 20 to 30% too narrow, by our tests."], "caution": "The crystal's structure or ground state is in some doubt; see the notes after the results.", "values": {"electron_mass_mₑ": 0.61, "electron_masses_by_direction_mₑ": {"along a": 0.3, "along c": 0.7, "along b": 4.8}, "electron_density_of_states_mass_mₑ": 0.96, "effective_density_of_conduction_states_at_300_K_per_cm3": 2.4e+19, "conduction_bottom_at": "zone-boundary point k = (0, 1, 0)", "distance_to_the_next_conduction_band_eV": 1.09, "hole_mass_mₑ": 3.6, "hole_masses_by_direction_mₑ": {"along c": 2.5, "along a": 3.2, "along b": 8.4}, "hole_density_of_states_mass_mₑ": 5.8, "effective_density_of_valence_states_at_300_K_per_cm3": 3.5e+20, "valence_top_at": "near k = (0.67, 0, 0)", "distance_to_the_next_valence_band_eV": 0.14}, "structure": {"cell": {"a": 7.263, "b": 9.904, "c": 7.325}, "sites": [["K", "4a", 0, 0.077, 0], ["K", "4a", 0, 0.395, 0.2266], ["S", "4a", 0, 0.2956, 0.6811], ["S", "8b", 0.2298, 0.341, 0.8424]], "relaxed_in": "r²SCAN+rVV10", "starting_structure": "a measured one from the Crystallography Open Database"}, "ground_state": {"method": "r²SCAN+rVV10", "program": "dft", "energy_above_hull_meV_per_atom": 0, "magnetic_order": "none"}, "notes_on_the_results": {"notes": ["The remaining notes are on the crystal's structure and ground state.", "Learned potentials relaxed some other structures of this formula and put them higher, and DFT didn't calculate them, so one may still be lower."]}, "run_times": {"this_property": ["r²SCAN+rVV10 single point with band energies (10 atoms, 48 k-points, bands at 42 k-points): 20 s on 4 vCPUs (Intel Xeon).", "r²SCAN+rVV10 single point with band energies, 5 runs (10 atoms, 48 k-points): from 10 s (bands at 250 k-points) to 16 s (bands at 320 k-points) on 16 vCPUs (AMD EPYC), summing to 63 s.", "BoltzTraP2, band interpolation and Boltzmann transport (10 atoms, 3 bands, 751 irreducible k-points): 15 s on 4 vCPUs (Intel Xeon).", "Together these used 19 vCPU-minutes."]}}